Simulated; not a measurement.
{"formula": "Ti2Pd2Sn", "space_group": "Cmcm", "property": "Mössbauer parameters", "of": {"nucleus": "119Sn"}, "method": {"name": "r²SCAN", "program": "dft", "known_error": "In our tests its isomer shifts missed 27 measured ones by 0.12 mm/s on average, and its splittings were typically a quarter off, and too large for tin(II)."}, "notes": ["The parameters are for atoms at rest. Velocities are for the γ ray of 23.87 keV. The splitting has the sign of eQVzz, for the excited level's tabulated quadrupole moment Q of −132 mb (Stone, IAEA, INDC(NDS)-0833, 2021).", "The hyperfine field rests on the calculated magnetic order, leaves out its orbital and dipolar parts, and isn't given as a value. At Sb in Pd₂MnSb it was 15% too large (Phys. Rev. C 13, OSTI 7362589).", "The isomer shift is against CaSnO₃ or SnO₂, from the density at the nucleus by a straight line that is fitted to the measured shifts of 27 sites. How well it ranks similar crystals hasn't been tested.", "Spin–orbit coupling is left out, which can move the gradients at and beside Sn. In our tests it moved some heavy elements' by next to nothing, and Bi's in Bi₂Se₃ by over half.", "The gradients are those of the magnetic state, whose order, uneven filling of the orbitals or slight distortion can give a site a gradient or an asymmetry that the structure's symmetry forbids.", "The remaining notes are on the crystal's structure and ground state.", "r²SCAN can give a metal moments that are too large, or that the real one lacks, and can choose the wrong order."], "values": {"sites": {"Sn": {"isomer_shift_mm_per_s": 1.58, "quadrupole_splitting_mm_per_s": 0.75, "Vzz_1e21_V_per_m2": -8.37, "asymmetry": 0.69, "Vzz_axis": "along b", "contact_hyperfine_field_T": null}}}, "structure": {"cell": {"a": 3.931, "b": 20.402, "c": 4.146}, "sites": [["Ti", "4c", 0, 0.0454, 0.25], ["Ti", "4c", 0, 0.2501, 0.25], ["Pd", "4c", 0, 0.4545, 0.25], ["Pd", "4c", 0, 0.6492, 0.25], ["Sn", "4c", 0, 0.8547, 0.25]], "relaxed_in": "r²SCAN", "starting_structure": "a calculated one from the Alexandria database"}, "ground_state": {"method": "r²SCAN", "program": "dft", "energy_above_hull_meV_per_atom": 58, "magnetic_order": "ferromagnetic"}, "notes_on_the_results": {"notes": ["At Sn the calculation gives a contact hyperfine field of −19.8 T, counted as positive along the crystal's net spin moment.", "By Löwdin's projections, Sn's valence shell holds 1.40 s and 3.15 p electrons, of which the p orbital along the axis of Vzz holds 1.12 electrons, and the two across it 1.01 each on average. These counts move charge from anions to cations, so they compare only between sites with like neighbours, and to about 0.03 electron. In our tests an imbalance of under 0.2 electron followed the gradient poorly. In a few test crystals an s electron was worth about +3.6 mm/s of shift, and a p electron −0.4."]}, "run_times": {"this_property": ["r²SCAN single point with electric field gradients, 2 runs (10 atoms, spin-polarised): 2.0 min (1,404 k-points) and 3.3 min (2,520 k-points) on 16 vCPUs (Intel Xeon).", "r²SCAN single point (10 atoms, 560 k-points, spin-polarised): 50 s on 16 vCPUs (Intel Xeon).", "Together these used 98 vCPU-minutes."]}}